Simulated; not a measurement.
{"formula": "TaCoB", "space_group": "Pmmn", "property": "magnetic ground state among collinear orders", "method": {"name": "r²SCAN", "program": "dft", "known_error": "On metals of V to Ni other than oxides and halides in our tests, it told rightly whether a magnet has a net moment or is an antiferromagnet in 82 of 96, made strong magnets' net moments 14% too large on average, and gave moments to 13 of 22 that have no magnetic order. Its competing phases and elements may have used one too. Put on one zero, their energies agreed within 0.13 meV per atom in nine of ten, but about one magnetic run in fifty ended in another state."}, "notes": ["The moments are spins alone, and a site's is that within a sphere whose radius is about 0.4 of its atom's shortest bond.", "A label such as Co1 counts that element's sites, in the structure's order.", "The values with spin–orbit coupling rest on a further run, with no atom moved and the spins started along c. All the others leave it out.", "A real form can lie above another if it is made at high pressure or temperature. DFT can also misrank two forms, as r²SCAN puts rutile above anatase, and hcp Co above bcc.", "r²SCAN puts the magnetic metals Cr, Fe and Co too low in energy beside many of their compounds, so one that has been made can seem unstable, most of all where that element is among its competing phases.", "r²SCAN can give a metal moments that are too large, or that the real one lacks, and can choose the wrong order."], "caution": "Some of these results are doubtful; see the notes after them.", "structure": {"origin_choice": 2, "cell": {"a": 3.216, "b": 17.082, "c": 5.922}, "sites": [["Ta", "2a", 0.25, 0.25, 0.1446], ["Ta", "4e", 0.25, 0.0708, 0.032], ["Ta", "4e", 0.25, 0.1259, 0.5272], ["Co", "2b", 0.25, 0.75, 0.5107], ["Co", "4e", 0.25, 0.524, 0.6448], ["Co", "4e", 0.25, 0.6771, 0.1441], ["B", "2a", 0.25, 0.25, 0.7329], ["B", "4e", 0.25, 0.5481, 0.2647], ["B", "4e", 0.25, 0.6485, 0.7654]], "relaxed_in": "r²SCAN", "starting_structure": "a calculated one from the Materials Project"}, "values": {"magnetic_order": "antiferromagnetic", "kind_of_order_is_decided_in_this_method": true, "net_moment_μB_per_formula_unit": 0.0, "site_moments_μB": {"Co1": [1.1, -1.1], "Co2": [0.66, -0.66], "Co3": [1.15, -1.15]}, "with_spin_orbit": {"sizes_of_spin_moments_μB": {"Co": {"from": 0.64, "to": 1.14}}}, "without_it_on_the_same_k_points": {"sizes_of_spin_moments_μB": {"Co": {"from": 0.66, "to": 1.15}}}, "list_of_orders": [{"order": "the ground state's order (spins opposed in half of the Co2–Co2 pairs at 2.49 Å, none of the Co3–Co3 pairs at 2.53 Å, none of the Co1–Co2 pairs at 3.96 Å, 1/4 of the Co2–Co3 pairs at 3.97 Å, none of the Co1–Co3 pairs at 3.98 Å and 1/4 of the Co3–Co3 pairs at 6.48 Å)", "energy_meV_per_magnetic_atom": -14.2}, {"order": "spins opposed in half of the Co2–Co2 pairs at 2.49 Å, none of the Co3–Co3 pairs at 2.53 Å, none of the Co1–Co2 pairs at 3.96 Å, half of the Co2–Co3 pairs at 3.97 Å, all of the Co1–Co3 pairs at 3.98 Å and 3/4 of the Co3–Co3 pairs at 6.48 Å", "energy_meV_per_magnetic_atom": -3.5}, {"order": "spins opposed in none of the Co3–Co3 pairs at 2.53 Å, none of the Co1–Co3 pairs at 3.98 Å and half of the Co3–Co3 pairs at 6.48 Å (1.3 μB on only 3/5 of the Co)", "energy_meV_per_magnetic_atom": -3.0}, {"order": "parallel spins", "energy_meV_per_magnetic_atom": 0}, {"order": "spins opposed in all of the Co2–Co2 pairs at 2.49 Å, none of the Co3–Co3 pairs at 2.53 Å, none of the Co1–Co2 pairs at 3.96 Å, 3/4 of the Co2–Co3 pairs at 3.97 Å, all of the Co1–Co3 pairs at 3.98 Å and half of the Co3–Co3 pairs at 6.48 Å", "energy_meV_per_magnetic_atom": 3.5}]}, "ground_state": {"method": "r²SCAN", "program": "dft", "energy_above_hull_meV_per_atom": 9}, "notes_on_the_results": {"notes": ["By their coarse meshes of k-points, the list's energies can be several meV off.", "The crystal lies 9 meV per atom above another structure of this formula, one built by analogy with a form of TaFeB, in space group P-62m.", "Spins are opposed in half of the Co2–Co2 pairs at 2.49 Å and in none of the Co3–Co3 pairs at 2.49 Å. The spins form (100) layers 1.6 Å apart, two up and two down.", "This is the lowest state found from 20 collinear starts. The list's distances and energies, per Co, are from rougher runs with fewer k-points, on the structure relaxed from parallel spins. With the two compared states relaxed and with the full k-points, this state lies 21 meV per Co below parallel spins. The list leaves out further states, from +4.2 up."]}}